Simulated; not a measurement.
{"formula": "Na2Pb(CO3)2", "space_group": "R-3", "property": "effective masses", "method": {"name": "r²SCAN without spin–orbit coupling or phonons, as the bare bands' conductivity masses, averaged over each edge's carriers at 300 K", "program": "The DFT code and BoltzTraP2 26.3.1"}, "notes": ["A carrier's mass is the harmonic mean over directions.", "The distance to the next band is the least at one k-point, among the states within 0.1 eV of the edge.", "Spin–orbit coupling on its heavy atoms can change the masses markedly.", "Coordinates of k are in the reciprocal axes of the conventional cell.", "The remaining notes are on the crystal's structure and ground state.", "The gap in r²SCAN is typically 20 to 30% too narrow, by our tests.", "With spin–orbit coupling a gap in r²SCAN is usually too narrow, so it needn't be nearer the real one than the gap without."], "caution": "Some of these results are doubtful; see the notes after them.", "structure": {"cell": {"a": 5.106, "c": 18.986}, "sites": [["Na", "6c", 0, 0, 0.1825], ["Pb", "3a", 0, 0, 0], ["C", "6c", 0, 0, 0.4241], ["O", "18f", 0.0245, 0.264, 0.5755]], "relaxed_in": "r²SCAN", "starting_structure": "a calculated one, made by putting other elements into a structure from the Materials Project or the Crystallography Open Database and relaxing it with the learned potential PET-OMat"}, "values": {"electron_mass_mₑ": 0.77, "electron_masses_by_direction_mₑ": {"in the ab plane": 0.71, "along c": 0.94}, "electron_density_of_states_mass_mₑ": 1.6, "effective_density_of_conduction_states_at_300_K_per_cm3": 5.1e+19, "conduction_bottom_at": "zone-boundary point k = (0.5, 0, 0.5)", "distance_to_the_next_conduction_band_eV": 1.35, "hole_mass_mₑ": 5.7, "hole_masses_by_direction_mₑ": {"in the ab plane": 5.1, "along c": 7.5}, "hole_density_of_states_mass_mₑ": 14, "effective_density_of_valence_states_at_300_K_per_cm3": 1.4e+21, "valence_top_at": "zone-boundary point k = (0, 0.5, 1)", "distance_to_the_next_valence_band_eV": 0.18}, "ground_state": {"method": "r²SCAN", "program": "dft", "energy_above_hull_meV_per_atom": 27, "magnetic_order": "none"}, "notes_on_the_results": {"on_the_method": {"known_error": "We have no test on bands as narrow as its holes', whose masses depend strongly on the functional, and whose real carriers often hop as small polarons."}}, "run_times": {"this_property": ["r²SCAN single point with band energies, 2 runs (11 atoms, 81 k-points): 7 s (bands at 1 k-point) and 15 s (bands at 74 k-points) on 4 vCPUs (Intel Xeon).", "r²SCAN single point with band energies, 4 runs (11 atoms, 81 k-points): from 11 s (bands at 258 k-points) to 16 s (bands at 320 k-points) on 16 vCPUs (Intel Xeon), summing to 53 s.", "BoltzTraP2, band interpolation and Boltzmann transport (11 atoms, 4 bands, 574 irreducible k-points): 12 s on 4 vCPUs (AMD EPYC).", "Together these used 16 vCPU-minutes."]}}